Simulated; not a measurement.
{"formula": "BaZrIr", "space_group": "P4/nmm", "property": "electric field gradients and quadrupole couplings", "method": {"name": "r²SCAN", "program": "dft", "known_error": "These runs use's own PAW data, which differ from the ground state's."}, "notes": ["The gradients are for atoms at rest. Vzz is the tensor's principal value of largest size. A coupling is the size of eQVzz/h, for the isotope's tabulated quadrupole moment Q (Stone, IAEA, INDC(NDS)-0833, 2021).", "Spin–orbit coupling is left out, which can move the gradients at and beside Ir. In our tests it moved some heavy elements' by next to nothing, and Bi's in Bi₂Se₃ by over half."], "caution": "Some of these results are doubtful; see the notes after them.", "structure": {"origin_choice": 2, "cell": {"a": 4.685, "c": 7.761}, "sites": [["Ba", "2c", 0.25, 0.25, 0.3593], ["Zr", "2a", 0.75, 0.25, 0], ["Ir", "2c", 0.25, 0.25, 0.8307]], "relaxed_in": "r²SCAN", "starting_structure": "a calculated one from the Alexandria database"}, "values": {"sites": {"Ba": {"Vzz_1e21_V_per_m2": -1.93, "asymmetry": 0.0, "isotope": "137Ba", "quadrupole_coupling_size_MHz": 11.0, "highest_NQR_line_MHz": 5.49}, "Zr": {"Vzz_1e21_V_per_m2": 7.35, "asymmetry": 0.0, "isotope": "91Zr", "quadrupole_coupling_size_MHz": 31.3, "highest_NQR_line_MHz": 9.38}, "Ir": {"Vzz_1e21_V_per_m2": 1.76, "asymmetry": 0.0, "Vzz_axis": "along c", "isotope": "191Ir", "quadrupole_coupling_size_MHz": 34.7, "highest_NQR_line_MHz": 17.3}}}, "ground_state": {"method": "r²SCAN", "program": "dft", "energy_above_hull_meV_per_atom": null, "magnetic_order": "none"}, "notes_on_the_results": {"notes": ["By Löwdin's projections in the DFT code, Ir's d orbitals hold 8.11 electrons, and dxy + dx²−y² − (dxz + dyz)/2 − dz² is −0.09, with z along the axis of Vzz. These counts move charge from anions to cations, so they compare only between sites with like neighbours, and to about 0.03 electron. A positive imbalance makes Vzz more positive, but uneven p orbitals, which aren't counted, often outweigh it.", "The gradient at Ir is less sure than the known error says.", "At Ba and Zr, a coarser mesh of k-points may change the gradient by up to a quarter, or by 0.04 × 10²¹ V/m² where it is small.", "The remaining notes are on the crystal's structure and ground state.", "We don't give the energy above the hull, which is in doubt."]}, "run_times": {"this_property": ["r²SCAN single point with electric field gradients (6 atoms, 2,268 k-points): 96 s on 4 vCPUs (Intel Xeon).", "r²SCAN single point with electric field gradients on a coarser k-mesh as a check (6 atoms, 1,152 k-points): 47 s on 4 vCPUs (Intel Xeon).", "r²SCAN single point (6 atoms, 512 k-points): 15 s on 4 vCPUs (Intel Xeon).", "Together these used 11 vCPU-minutes."]}}